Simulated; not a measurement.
{"formula": "Na3IrO4", "space_group": "Cmmm", "property": "lattice thermal conductivity", "of": {"temperature_K": 600}, "method": {"name": "the phonons' Boltzmann equation with three-phonon, four-phonon and isotope scattering but none by spins, and wave-like tunnelling between branches, on forces from r²SCAN", "program": "The DFT code, phono3py 4.13 and FourPhonon 1.3, with our own scripts for the force constants", "known_error": "In our test of r²SCAN near 300 K on 7 crystals with such strongly damped phonons, it was typically a factor of 1.4 from the measured value, and mostly too low. None of those was a metal or a magnet, or held hydrogen."}, "notes": ["The crystal is taken as perfectly ordered, and any mixing of its elements on one kind of site, as in a solid solution, would usually lower the conductivity, and greatly if their masses differ widely.", "The conductivity is a mean over directions, for the perfect lattice as it is at 0 K, whether or not that survives to this temperature.", "The force constants were fitted to the forces in 68 randomly displaced supercells, with Born charges found by perturbation theory with PBEsol+U, on the crystal as relaxed in that, with a U of 2.5 eV on Ir.", "The forces are those of the antiferromagnetic state that was calculated, at 0 K. Heat that the spins carry is left out, and so is their scattering of phonons. That scattering would lower the lattice's part, above all where the spins are disordered. In our test at 300 K, MnF₂, MnO and MnTe, and NiO and Fe₂O₃ with a U, came out at 0.7 to 1.4 times their measured conductivities, but Cr₂O₃ at 3.4 times.", "The strongest bonds set the cubic forces' share, which says little of a loosely held atom.", "The carriers' medians are weighted by the heat that each mode carries, and that of the free path needn't be the product of the other two. These medians follow whichever modes still carry the heat, so more scattering can raise them.", "The carriers' speed along a direction is only its part that way, and the figures that name no direction are of the mean.", "Branches are counted from the lowest at each wavevector.", "The phonons' mesh has 1,190 wavevectors, and a listed mode's share of the heat is that of all its equivalent wavevectors together. The modes nearest Γ also stand for the longer waves that the mesh misses, so their shares, and those of the lowest frequencies, depend on the mesh. The four-phonon rates are sampled at random, so the lifetime and share of a mode that is scattered mostly that way can be far off.", "Tunnelling between branches is in the conductivity, and is left out of the shares of the heat and of the medians.", "An element's sites are numbered in the order in which the structure lists them.", "The heat capacity and the diffusivity too are the vibrations' alone.", "Wavevectors q are in the reciprocal axes of the conventional cell.", "The values leave out spin–orbit coupling.", "The remaining notes are on the crystal's structure and ground state.", "The magnetic orders were compared without spin–orbit coupling, which is strong on Ir, and can change which is lowest.", "r²SCAN can choose the wrong magnetic order, or give one to a crystal that really has none."], "caution": "Some of these results are doubtful; see the notes after them.", "values": {"conductivity_W_per_m_K": 3.8, "conductivity_by_axis_W_per_m_K": {"a": 2.1, "b": 2.5, "c": 6.8}, "isotopically_pure_conductivity_W_per_m_K": 3.8, "conductivity_in_100_nm_grains_W_per_m_K": 3.1, "conductivity_by_axis_within_one_100_nm_grain_W_per_m_K": {"a": 1.8, "b": 1.9, "c": 5.7}, "frequency_below_which_heat_is_carried_in_100_nm_grains_cm-1": {"50%": 132, "90%": 467}, "percent_of_heat_by_the_lowest_three_branches_in_100_nm_grains": 49, "lattice_thermal_diffusivity_mm2_per_s": 1.1, "isochoric_heat_capacity_MJ_per_m3_K": 3.37, "heat_carriers": {"median_free_path_nm": 6.4, "median_speed_km_per_s": 2.9, "median_lifetime_ps": 2.3, "percent_of_heat_capacity_that_carries_half_the_heat": 2.6}, "heat_carriers_along_the_best_direction": {"median_speed_km_per_s": 2.8, "median_lifetime_ps": 2.2, "percent_of_heat_capacity_that_carries_half_the_heat": 2.1}, "heat_carriers_along_the_worst_direction": {"median_speed_km_per_s": 2.0, "median_lifetime_ps": 2.1, "percent_of_heat_capacity_that_carries_half_the_heat": 0.91}, "frequency_below_which_heat_is_carried_cm-1": {"50%": 119, "90%": 444}, "percent_of_heat_by_frequency_cm-1": {"0 to 100": 44, "100 to 200": 27, "200 to 300": 14, "300 to 400": 3, "400 to 500": 6, "500 to 600": 3, "over 600": 2}, "percent_of_heat_by_branch": {"1": 17, "2": 21, "3": 19, "4": 8, "5": 1, "6": 4, "7 to 24": 30}, "modes_that_carry_the_most_heat": [{"branch": 3, "at": "q = (0, 0, 1/17)", "equivalent_wavevectors": 2, "frequency_cm-1": 39, "speed_km_per_s": 6.3, "lifetime_ps": 28, "percent_of_heat": 3.9}, {"branch": 1, "at": "q = (0, 0, 1/17)", "equivalent_wavevectors": 2, "frequency_cm-1": 20, "speed_km_per_s": 3.2, "lifetime_ps": 110, "percent_of_heat": 3.7}, {"branch": 2, "at": "q = (0, 1/5, 0)", "equivalent_wavevectors": 2, "frequency_cm-1": 23, "speed_km_per_s": 3.0, "lifetime_ps": 73, "percent_of_heat": 3.0}, {"branch": 3, "at": "q = (0, 1/5, 1/17)", "equivalent_wavevectors": 4, "frequency_cm-1": 51, "speed_km_per_s": 5.5, "lifetime_ps": 12, "percent_of_heat": 2.6}, {"branch": 1, "at": "q = (0, 1/5, 0)", "equivalent_wavevectors": 2, "frequency_cm-1": 22, "speed_km_per_s": 3.0, "lifetime_ps": 54, "percent_of_heat": 2.1}, {"branch": 1, "at": "q = (1/7, 0, 0)", "equivalent_wavevectors": 2, "frequency_cm-1": 23, "speed_km_per_s": 3.0, "lifetime_ps": 38, "percent_of_heat": 1.5}, {"branch": 1, "at": "q = (1/7, 0, 1/17)", "equivalent_wavevectors": 4, "frequency_cm-1": 30, "speed_km_per_s": 3.1, "lifetime_ps": 21, "percent_of_heat": 1.4}, {"branch": 2, "at": "q = (1/7, 0, 1/17)", "equivalent_wavevectors": 4, "frequency_cm-1": 30, "speed_km_per_s": 3.1, "lifetime_ps": 21, "percent_of_heat": 1.4}], "heat_capacity_weighted_anharmonic_linewidth_percent_of_frequency": 7.1, "that_linewidth_without_four_phonon_scattering_percent": 2.2, "cubic_forces_at_classical_thermal_displacements_percent_of_harmonic": 28, "four_phonon_percent_of_heat_carrying_phonons_scattering": 30, "tunnelling_percent_of_conductivity": 9}, "structure": {"cell": {"a": 6.399, "b": 9.073, "c": 3.183}, "sites": [["Na", "2a", 0, 0, 0], ["Na", "4f", 0.25, 0.25, 0.5], ["Ir", "2b", 0.5, 0, 0], ["O", "4h", 0.2958, 0, 0.5], ["O", "4i", 0, 0.2903, 0]], "relaxed_in": "r²SCAN", "starting_structure": "a calculated one, made by putting other elements into a structure from the Materials Project or the Crystallography Open Database and relaxing it with the learned potential PET-OMat"}, "ground_state": {"method": "r²SCAN", "program": "dft", "energy_above_hull_meV_per_atom": 18, "magnetic_order": "antiferromagnetic"}, "notes_on_the_results": {"notes": ["The conductivity would be 69% higher without four-phonon scattering, and 1% lower in the relaxation-time approximation. The rise without four-phonon scattering is more than those collisions' share suggests, partly since it rests on modes with little other scattering, which are sampled coarsely.", "Our own correction for the longest sound waves, which phono3py's mesh samples poorly, gives 8% of the conductivity.", "The grains' walls are taken to scatter every phonon. The conductivity in grains includes 0.35 W/(m K) of tunnelling, which was calculated again with the walls' scattering added to the modes' widths. The values by axis within one grain include tunnelling.", "Tunnelling isn't calculated again for the mean values without four-phonon scattering and with one isotope of each element, but is held at 0.35 W/(m K).", "By the fitted force constants, the lowest optical mode at Γ is 82 cm⁻¹, moving the atoms mostly along b, with 88% of its kinetic energy on Na (79% on Na1); and the lowest mode of the waves that double the cell, at q = (1/2, 1/2, 0), is 59 cm⁻¹, with 73% of its kinetic energy on Ir and 20% on O (11% on O2). A mode can be low because its atoms are heavy, so these shares needn't show which atom is held most loosely.", "At 600 K its phonons are strongly damped. Heat then also shifts their frequencies, which is left out, and can change the value by a third or more.", "A separate calculation of its harmonic spectrum, by frozen waves, found no imaginary mode at its own wavevectors.", "The remaining notes are on the crystal's structure and ground state.", "The crystal lies 18 meV per atom above another structure of this formula, one from our own calculations in space group C2/m.", "Without a U, the gap in r²SCAN of a compound with moments on an open d shell can be several times too narrow.", "By the formula's charges, its Ir has four 5d electrons, and in an octahedron spin–orbit coupling usually leaves such an ion with no moment (J = 0). So the real crystal may well have no moments on Ir, and no order of them. In our tests K₂OsBr₆ and Ba₂YIrO₆ kept their moments even with the coupling, though both are really non-magnetic (Warzanowski et al., doi:10.1103/PhysRevB.108.125120, 2023; and Hammerath et al., arXiv:1707.06027, 2017)."]}, "run_times": {"this_property": ["Drawing of randomly displaced supercells: 2 s on 4 vCPUs (AMD EPYC).", "r²SCAN single point, 72 runs (spin-polarised): from 10 s (64 atoms, 2×2×2 k-mesh) to 68 s (80 atoms, 12 k-points) on 16 vCPUs, summing to 37 min.", "PBEsol+U single point, 6 runs (16 atoms, spin-polarised): from 14 s (24 k-points, light settings) to 41 s (192 k-points) on 4 vCPUs (Intel Xeon), summing to 2.3 min.", "PBEsol+U search for the lowest filling of the orbitals, 2 runs (16 atoms, 20 k-points, spin-polarised, light settings): 11 to 12 s each on 4 vCPUs (Intel Xeon).", "PBEsol+U relaxation (16 atoms, 120 k-points, spin-polarised, 6 steps): 15 s on 16 vCPUs (Intel Xeon).", "PBEsol+U single point with band energies (16 atoms, 192 k-points, bands at 121 k-points, spin-polarised): 13 s on 16 vCPUs (AMD EPYC).", "PBEsol+U single point with band energies (16 atoms, 192 k-points, bands at 8 k-points, spin-polarised): 39 s on 4 vCPUs (Intel Xeon).", "PBEsol+U DFPT permittivity and Born charges with their ground state (16 atoms, 120 k-points, further k-points of its own for the field's response, spin-polarised): 41 s on 16 vCPUs (Intel Xeon).", "phono3py and FourPhonon, phonon Boltzmann transport with three-phonon scattering and randomly sampled four-phonon processes, after a fit of force constants to given forces (8 atoms, 1,190 three-phonon q-points): 3.2 min on 16 vCPUs (Intel Xeon).", "Together these used 11 vCPU-hours."]}}